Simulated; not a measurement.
{"formula": "C14H18Cl2N2PdS2", "space_group": "P2_1/c", "property": "refractive index and optical absorption", "method": {"name": "r²SCAN+rVV10 by independent particles, moved to HSE06's gap, without excitons, local fields, phonons or spin–orbit coupling", "program": "dft", "known_error": "In our tests on three crystals of molecules or rare-gas atoms the refractive index was 6 to 9% too high, partly because their relaxed cells are denser than the measured ones."}, "notes": ["If this gap lies between the filled and the empty d levels of Pd, excitations within that shell can absorb light far below it.", "The onsets rest on HSE06's gap, which is too narrow in such crystals, and leave out excitons, which lower a real edge and so take back much of that error, or reverse it. In our two tests, that gap lay 0.3 and 0.4 eV above the measured edge of absorption."], "caution": "The crystal's structure or ground state is in some doubt; see the notes after the results.", "structure": {"cell": {"a": 14.415, "b": 7.845, "c": 7.472, "beta": 101.91}, "sites": [["N", "4e", 0.0818, 0.0757, 0.2478], ["H", "4e", 0.0387, 0.1462, 0.3129], ["H", "4e", 0.0985, 0.5342, 0.8213], ["H", "4e", 0.1006, 0.0863, 0.7513], ["H", "4e", 0.2401, 0.5747, 0.2153], ["H", "4e", 0.2439, 0.5554, 0.6943], ["H", "4e", 0.323, 0.6729, -0.0041], ["H", "4e", 0.3738, 0.7372, 0.2245], ["H", "4e", 0.3863, 0.1055, 0.1568], ["H", "4e", 0.4445, 0.7369, 0.057], ["Pd", "2a", 0, 0, 0], ["C", "4e", 0.1632, 0.1541, 0.7308], ["C", "4e", 0.1643, 0.1689, 0.2284], ["C", "4e", 0.2428, 0.0629, 0.7102], ["C", "4e", 0.2451, 0.0827, 0.2025], ["C", "4e", 0.3239, 0.1482, 0.684], ["C", "4e", 0.3242, 0.1732, 0.1803], ["C", "4e", 0.387, 0.6719, 0.1035], ["S", "4e", 0.4272, 0.0433, 0.6539], ["Cl", "4e", 0.0779, 0.7399, 0.0328]], "relaxed_in": "r²SCAN+rVV10", "starting_structure": "a measured one from the Crystallography Open Database"}, "values": {"refractive_index_at_long_wavelengths": 1.92, "electronic_permittivity": 3.7, "refractive_index_at_589_nm": 2.08, "refractive_index_at_589_nm_by_polarisation": {"along c": 1.73, "along b": 2.14, "perpendicular to the bc plane": 2.32}, "birefringence_at_long_wavelengths": 0.391, "birefringence_at_589_nm": 0.596, "abbe_number": null, "onset_of_direct_absorption_at_1_per_μm_eV": 2.7, "onset_above_band_gap_eV": 0.08, "onset_of_direct_absorption_at_10_per_μm_eV": 2.71, "direct_absorption_at_589_nm_per_μm": 0, "efficiency_of_an_ideal_solar_cell_0.5_μm_thick_by_direct_absorption_percent": 6.3}, "ground_state": {"method": "r²SCAN+rVV10", "program": "dft", "energy_above_hull_meV_per_atom": 181, "magnetic_order": "none"}, "notes_on_the_results": {"notes": ["Every transition is moved up by 0.82 eV, which makes the least direct gap 2.70 eV, as in HSE06. The band gap in HSE06 is 2.63 eV, and without phonons nothing is absorbed between the two.", "The transition across r²SCAN+rVV10's least direct gap, at Γ, is weak: its Kane energy 2|p|²/m is 0.33 eV, as a mean over polarisations. The first transition at that point whose mean Kane energy is 1 eV or more lies 2.07 eV higher. But absorption is strong just above that gap, so the transition across the least direct gap doesn't describe the edge.", "The polarisations' onsets lie close together: their spread, from where one reaches 1 per μm to where all do, is 0.05 eV.", "Up to 10 eV, the mean ε₂, smoothed by 0.1 eV, has peaks of 4.3 at 2.9 eV, 3.9 at 5.0 eV, 3.4 at 5.7 eV and 1.9 at 8.7 eV.", "The mean index rises by 0.3133 from 656 to 486 nm, for an Abbe number of 3.4, which doesn't count, since the crystal absorbs at or near those wavelengths.", "Sunlight (AM1.5G) offers 4.7 mA/cm² above the band gap of 2.63 eV, of which a film 500 nm thick on a mirror, with no reflection at its front, absorbs 2.9 by direct transitions. With only the radiative loss of a perfect absorber with that gap, a film's efficiency would be 6.3%.", "The remaining notes are on the crystal's structure and ground state.", "In our tests on crystals of molecules, so narrow a gap in r²SCAN+rVV10 was typically 25 to 40% narrower than HSE06's."]}, "run_times": {"this_property": ["HSE06 single point with band energies (78 atoms, 12 k-points, bands at 7 k-points): 55 s on 32 vCPUs (Intel Xeon).", "r²SCAN+rVV10 single point with independent-particle optics (78 atoms, 24 k-points, 12-point k-mesh for the optics, 333 bands, k·p interpolation between the k-points): 92 s on 16 vCPUs (Intel Xeon).", "r²SCAN+rVV10 single point with independent-particle optics (78 atoms, 24 k-points, 1 k-point for the optics, 112 empty bands): 57 s on 16 vCPUs (Intel Xeon).", "Together these used 69 vCPU-minutes."]}}